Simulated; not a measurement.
{"formula": "Sr6BiFe(BO3)6", "space_group": "R-3", "property": "surface energy and band edges", "of": {"face": "(1 1 -2 0)", "termination": "SrO, with Sr at 0.80 Å beneath it as cut"}, "method": {"name": "r²SCAN+U (U = 2.5 eV on Fe) on a slab", "program": "dft"}, "notes": ["The cut isn't flat, but goes round some atoms.", "The cut breaks 27.5 Sr–O (2.52 to 2.92 Å) bonds per nm², for the two new faces together.", "With a U, the d or f electrons at a face may have several states, and no other was sought.", "The slab is bare and stoichiometric. A learned potential (PET-OMat) chose its cut and starting positions, from which r²SCAN+U relaxed it, with its middle held.", "The values leave out spin–orbit coupling.", "The remaining notes are on the crystal's structure and ground state.", "In our tests on oxides, the gap in r²SCAN with a U missed measured ones by 0.5 eV on average, and was about as often too wide as too narrow.", "r²SCAN+U can choose the wrong magnetic order, or give one to a crystal that really has none."], "caution": "Some of these results are doubtful; see the notes after them.", "structure": {"cell": {"a": 12.272, "c": 9.237}, "sites": [["Sr", "18f", 0.0428, 0.4706, 0.3056], ["Bi", "3a", 0, 0, 0], ["Fe", "3b", 0, 0, 0.5], ["B", "18f", 0.0573, 0.1951, 0.2435], ["O", "18f", 0.004, 0.2613, 0.1915], ["O", "18f", 0.0349, 0.8678, 0.156], ["O", "18f", 0.0433, 0.1588, 0.3876]], "relaxed_in": "r²SCAN+U (U = 2.5 eV on Fe)", "starting_structure": "a calculated one from the Materials Cloud three-dimensional crystals database, as copied in the data set Massive Atomic Diversity", "slab": {"atoms": 64, "thickness_A": 12.3, "surface_cell": {"a": 7.73, "b": 9.24, "gamma": 66.5}}}, "values": {"surface_energy_J_per_m2": null, "ionisation_energy_eV": null, "electron_affinity_eV": null}, "ground_state": {"method": "r²SCAN+U", "program": "dft", "energy_above_hull_meV_per_atom": 0, "magnetic_order": "ferromagnetic", "kind_of_order_is_decided_in_this_method": false}, "notes_on_the_results": {"notes": ["More than 3.5 Å below the face, neighbouring atoms move 0.9 Å against each other as the slab relaxes, so it may no longer be a piece of this crystal. So its figures are unreliable, and none is given as a value.", "The remaining notes are on the crystal's structure and ground state.", "The magnetic order is undecided, since the lowest states are too close to rank with confidence. The spins lie 7.7 Å or more apart and hardly couple, so they would be paramagnetic at all but the lowest temperatures."], "on_the_method": {"known_error": "None applies, since it gives no value."}}, "run_times": {"this_property": ["The learned potential PET-OMat, first guess at the structure, which DFT may not use (32 atoms): 12 s on 4 vCPUs (AMD EPYC).", "The learned potential PET-OMat, screening and relaxations of candidate slabs, 6 runs: from 13 s (at most 96 atoms) to 21 min (at most 200 atoms, 8 faces) on 16 vCPUs, summing to 49 min.", "r²SCAN+U relaxation in a fixed cell, 4 runs (spin-polarised, cell with vacuum): from 1.8 min (64 atoms, 6 k-points, 7 steps) to 31 min (256 atoms, 6 k-points, 7 steps) on 16 vCPUs (Intel Xeon), summing to 47 min.", "r²SCAN+U single point, 12 runs (spin-polarised): from 14 s (32 atoms, 48 k-points) to 20 min (96 atoms, 49 k-points, cell with vacuum) on 16 vCPUs, summing to 60 min.", "r²SCAN+U single point with band energies, 2 runs (spin-polarised): 9 s (32 atoms, 3×3×3 k-mesh, bands at 1 k-point) and 27 min (256 atoms, 8 k-points, bands at 11 k-points, cell with vacuum) on 16 vCPUs (Intel Xeon).", "HSE06 single point with band energies (32 atoms, 3×3×3 k-mesh, bands at 3 k-points, spin-polarised): 75 s on 16 vCPUs (AMD EPYC).", "HSE06 single point (160 atoms, 3 k-points, spin-polarised, cell with vacuum): 18 min on 16 vCPUs (Intel Xeon).", "Together these used 54 vCPU-hours.", "These runs were for 4 cuts of its faces together."]}}